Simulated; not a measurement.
{"formula": "Pa2NpO6", "space_group": "P-3m1", "property": "orbital make-up of the electronic states", "method": {"name": "r²SCAN+U (U = 1 eV on Np), with Löwdin's projections of the states", "program": "dft", "known_error": "We haven't tested it with a U on an f shell, and without a U another choice of orbitals often changes a share by 10 to 60% of itself, and typically moves a centre by 0.1 eV, or by 0.3 for an early metal's d and 0.7 for a metal's p."}, "notes": ["The DFT code projects the states on free atoms' orbitals, made orthogonal by Löwdin's method, and our own script averages over energy, so counts and shares are approximate.", "A shell's centre is the mean energy of the middle 80% of its filled states, over all its element's atoms, and its marks are the means around their 10% and 90% points. Its count includes its share of the bonds, so a formally empty shell has one too.", "What a shell has below the lowest energy that is counted, as in the 2s bands of N, O and F, is left out, so its count can be short.", "Energies are from the Fermi level, and states are counted down to −12 eV. A shell may have gaps between its marks, so its centre is a mean and needn't be a level. Weight in a distant band can pull a mark far out, and the centre too.", "The U lowers the filled states of the shell that it acts on and raises the empty ones, so these figures depend on its size.", "In reality the 5f states of Pa and Np are much changed by spin–orbit coupling and by correlation, which are left out, so their figures are only a rough guide.", "Densities of states are of both spins, and are converged to about 5%, except beside narrow peaks and in dips. Those at the Fermi level are averaged over about 0.1 eV, so beside a steep edge they take in its tail.", "The rest of the states lies in shells that aren't named, such as most elements' outer s, or in no orbital, as between the atoms. Most metals' empty p shells aren't projected on, so their neighbours' counts and shares take in part of that weight.", "The d shells of Pa and Np are wide enough to take in part of the neighbours' states, so their weight in the filled states and at the Fermi level can be too high.", "The remaining notes are on the crystal's structure and ground state.", "Few compounds of Pa have been made, so a missing competing phase is likelier than usual.", "A partly filled 5f shell has several states in r²SCAN, and a calculation can end in one that is up to 0.1 eV per atom above the lowest, with another gap and another ranking of the magnetic orders.", "The ground state's moments on protactinium and neptunium are the spins alone, without the orbital moments that spin–orbit coupling brings. The real moments on protactinium and neptunium, and their order, may be quite different, or they may vanish.", "r²SCAN+U can choose the wrong magnetic order, or give one to a crystal that really has none."], "caution": "The crystal's structure or ground state is in some doubt; see the notes after the results.", "structure": {"cell": {"a": 3.9, "c": 9.43}, "sites": [["Pa", "2d", "1/3", "2/3", 0.3328], ["Np", "1a", 0, 0, 0], ["O", "2c", 0, 0, 0.2667], ["O", "2d", "1/3", "2/3", 0.1004], ["O", "2d", "1/3", "2/3", 0.5811]], "relaxed_in": "r²SCAN+U (U = 1 eV on Np)", "starting_structure": "a calculated one from the Alexandria database"}, "values": {"filled_shells": {"Pa 6d": {"electrons_per_atom": 1.4, "centre_eV": -6.74, "lower_mark_eV": -7.7, "upper_mark_eV": -5.1}, "Pa 5f": {"electrons_per_atom": 1.6, "centre_eV": -3.75, "lower_mark_eV": -6.5, "upper_mark_eV": -0.1}, "Np 6d": {"electrons_per_atom": 1.1, "centre_eV": -6.0, "lower_mark_eV": -7.2, "upper_mark_eV": -4.7}, "Np 5f": {"electrons_per_atom": 4.2, "centre_eV": -1.02, "lower_mark_eV": -3.3, "upper_mark_eV": -0.6}, "O 2p": {"electrons_per_atom": 4.6, "centre_eV": -5.6, "lower_mark_eV": -7.3, "upper_mark_eV": -4.3}}, "states_at_the_fermi_level_per_eV_per_atom": 0.31, "mean_states_per_eV_per_atom_in_ranges_from_the_fermi_level": {"−1.5 to 0 eV": 0.37, "−0.3 to 0 eV": 0.3, "0 to 0.3 eV": 0.39, "0 to 1.5 eV": 1.56}, "shares_at_the_fermi_level_percent": {"Pa 5f": 89, "O 2p": 4, "Pa 6d": 3, "Np 5f": 3, "Np 6d": 1, "the rest": 1}, "states_at_the_fermi_level_per_eV_per_atom_of_its_element": {"Pa 6d": 0.041, "Pa 5f": 1.24, "Np 6d": 0.03, "Np 5f": 0.072, "O 2p": 0.017}}, "ground_state": {"method": "r²SCAN+U", "program": "dft", "energy_above_hull_meV_per_atom": 0, "magnetic_order": "ferromagnetic"}, "notes_on_the_results": {"notes": ["Within 1.5 eV of the Fermi level the density of states, per eV and atom and averaged over about 0.1 eV, is highest (2.32) at +1.15 eV. Unaveraged, it is under 0.002, as in a gap or a very light band, from about −3.93 to −1.33 eV.", "The remaining notes are on the crystal's structure and ground state.", "A distortion to a lower symmetry strains the crystal by up to 0.5%, which is averaged out in the structure that is given.", "The electrons with a U may settle in several states, and this is the lowest that a search found in this cell.", "r²SCAN puts the filled 5f levels of protactinium too high and the empty ones too low, which can close a gap, and then makes its magnetic order unreliable. Such salts are usually insulators, so the real crystal may well have a gap.", "Spin–orbit coupling takes the ground state's density of states at the Fermi level from 0.31 to 0.45 per eV per atom."]}, "run_times": {"this_property": ["r²SCAN+U single point with density of states (9 atoms, 484 k-points, 2,527-point k-mesh for the density of states, spin-polarised): 2.3 min on 16 vCPUs (Intel Xeon)."]}}